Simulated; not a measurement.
{"formula": "Te", "space_group": "P3_121", "property": "a dopant's or impurity's charge states, levels and formation energy", "of": {"defect": "interstitial Ta"}, "series": ["Guests between the atoms in Te (P3_121)", "Ta between the atoms in different crystals"], "results": {"r²SCAN+rVV10": {"method": {"name": "r²SCAN+rVV10 supercell at one k-point, searched from several starting structures in PBEsol, corrected for its size, and set against HSE06's band edges, with the energies of the states that are stable or nearly so from a larger supercell of 117 atoms at four k-points", "program": "VASP 6.6.1 for the supercells and the alignment of the band edges, and our DFT code for the host's permittivities, gap in HSE06 and competing phases, with our own scripts for the search, the relaxations and the size correction", "known_error": "As it's run here, against 10 measured levels of interstitials (all in Si or Ge), this method was 0.08 eV off on average, or 7% of the gap (18% at worst), where guessing mid-gap is 27% off. Any that it didn't find in the gap (2) count as at its edge. That passed our mark. As it's run here, against 33 measured levels of 4d and 5d metals on a site (21 in Si or Ge), this method was 0.18 eV off on average, or 14% of the gap (35% at worst), and mostly too high, where guessing mid-gap is 26% off. Any that it didn't find in the gap (5) count as at its edge. That passed our mark. For impurities of all sorts it missed our pass mark in Ge, since it lacked over a fifth of the levels and it often mistook the change from one guest to another: 29 levels were 24% of the gap off on average, and mostly too high. The tests of the method as it's run here weren't blind: the calculation, and our rules for which values count, were refined after results on those cases had been seen, though nothing was fitted to them. Formation energies were checked only for 8 interstitial 3d metals in Si, and were 0.43 eV (16%) from measured ones on average, and mostly too low.", "formation_energies": "They are VASP's, all raised by 0.01 eV, which is our DFT code's difference from it on single points at a charge of +2, each with its own elements. That is because VASP's PAW files here are lighter."}, "values": {"host_band_gap_in_HSE06_eV": 0.61, "stable_charges": [3, 2, 1, 0, -1], "transition_levels": [{"charges": "+3/+2", "above_valence_band_eV": 0.19, "below_conduction_band_eV": 0.42}, {"charges": "+2/+1", "above_valence_band_eV": 0.4, "below_conduction_band_eV": 0.21}, {"charges": "+1/0", "above_valence_band_eV": 0.45, "below_conduction_band_eV": 0.17}, {"charges": "0/-1", "above_valence_band_eV": 0.51, "below_conduction_band_eV": 0.11}], "formation_energy_with_fermi_level_at_valence_band_top_eV": {"+3": 2.02, "+2": 2.21, "+1": 2.61, "0": 3.06, "-1": 3.56}, "formation_energy_with_fermi_level_in_mid_gap_eV": 2.82, "growth_for_these_energies": {"favours_the_defect": "most", "chemical_potentials_from_elements_at_0_K_eV": {"Ta": -1.47}, "in_equilibrium_with": ["solid TaTe₄ from the Materials Project"]}, "unpaired_electrons": {"+3": 0, "+2": 1, "+1": 0, "0": 1, "-1": 0}, "capture_of_a_carrier": {"check_of_the_relaxation_energy": {"method": "r²SCAN+rVV10 in VASP, on its own structures, corrected for each cell's size", "in_the_first_supercell_at_one_k_point_eV": 0.11, "in_117_atoms_with_four_k_points_eV": 0.1}, "charge_before": 1, "captures": "hole", "zero_phonon_line_eV": 0.4, "relaxation_energy_eV": 0.11, "mean_phonon_energy_meV": null, "huang_rhys_factor": null, "classical_barrier_to_nonradiative_capture_eV": 0.2, "emission_peak_if_radiative_eV": 0.29, "emission_width_at_300_K_eV": null}}, "bader_charges": {"method": "Bader's partition of r²SCAN+rVV10's density in our DFT code, on VASP's structures and spins, in units of e. They are usually much smaller than formal charges.", "by_the_cell's_charge": {"+3": {"guest": 1.37, "nearest_neighbours": [{"element": "Te", "count": 6, "mean_charge": -0.14, "in_the_perfect_crystal": 0.0}]}, "+2": {"guest": 1.3, "nearest_neighbours": [{"element": "Te", "count": 6, "mean_charge": -0.15, "in_the_perfect_crystal": 0.0}]}, "+1": {"guest": 1.29, "nearest_neighbours": [{"element": "Te", "count": 7, "mean_charge": -0.16, "in_the_perfect_crystal": 0.01}]}, "0": {"guest": 1.3, "nearest_neighbours": [{"element": "Te", "count": 7, "mean_charge": -0.2, "in_the_perfect_crystal": 0.0}]}, "−1": {"guest": 1.27, "nearest_neighbours": [{"element": "Te", "count": 7, "mean_charge": -0.21, "in_the_perfect_crystal": 0.0}]}}}, "second_code": {"method": "Our DFT code repeated the stable states in r²SCAN+rVV10 as single points on VASP's structures and spins, with its own PAW files and its own energies of the elements. It then searched each for a lower electronic state, with the spin free and the atoms held. The structures, the band edges, any change in a larger supercell and any hydrogen-like estimate are taken from the first calculation, so those aren't checked.", "levels_above_valence_band": {"(+3/+2)": {"VASP_eV": 0.19, "dft_eV": 0.2, "difference_as_percent_of_the_gap": 0.5}, "(+2/+1)": {"VASP_eV": 0.4, "dft_eV": 0.43, "difference_as_percent_of_the_gap": 4.7}, "(+1/0)": {"VASP_eV": 0.45, "dft_eV": 0.46, "difference_as_percent_of_the_gap": 2.6}, "(0/−1)": {"VASP_eV": 0.51, "dft_eV": 0.53, "difference_as_percent_of_the_gap": 3.4}}, "formation_energy_from_the_elements_in_mid_gap": {"VASP_eV": 1.34, "dft_eV": 1.35, "difference_as_percent": 0.4}, "search_by_charge": {"+3": "It found no state more than 0.05 eV lower.", "+2": "It found no state more than 0.05 eV lower.", "+1": "It found no state more than 0.05 eV lower.", "0": "It found no state more than 0.05 eV lower.", "−1": "It found no state more than 0.05 eV lower."}}}, "HSE06": {"method": {"name": "HSE06 supercell at one k-point, with the atoms relaxed from where r²SCAN+rVV10 left them after a search in PBEsol, and also from where the other hybrid did, and corrected for its size, with r²SCAN+rVV10's changes of energy in a larger supercell of 117 atoms at four k-points", "program": "Our DFT code, after the semilocal runs in VASP 6.6.1, with our own scripts for the search, the relaxations and the size correction", "known_error": "As it's run here, against 9 measured levels of interstitials (all in Si or Ge), this method was 0.13 eV off on average, or 12% of the gap (28% at worst), where guessing mid-gap is 26% off. Any that it didn't find in the gap (2) count as at its edge. That missed our pass mark, since it lacked over a fifth of the levels. It gave no value for 1 more. As it's run here, against 33 measured levels of 4d and 5d metals on a site (21 in Si or Ge), this method was 0.12 eV off on average, or 10% of the gap (32% at worst), and mostly too high, where guessing mid-gap is 26% off. Any that it didn't find in the gap (6) count as at its edge. That passed our mark. For impurities of all sorts it missed our pass mark in Ge, since it lacked over a fifth of the levels and it often mistook the change from one guest to another: 30 levels were 24% of the gap off on average, and mostly too high. The tests of the method as it's run here weren't blind: the calculation, and our rules for which values count, were refined after results on those cases had been seen, though nothing was fitted to them."}, "values": {"host_band_gap_eV": 0.61, "stable_charges": [3, 2, 0, -1], "further_charges_may_be_stable": true, "transition_levels": [{"charges": "+3/+2", "above_valence_band_eV": 0.1, "below_conduction_band_eV": 0.51}, {"charges": "+2/0", "above_valence_band_eV": 0.46, "below_conduction_band_eV": 0.15}, {"charges": "0/-1", "above_valence_band_eV": 0.53, "below_conduction_band_eV": 0.09}]}}, "DD-RSH-CAM": {"method": {"name": "DD-RSH-CAM supercell at one k-point, with the atoms relaxed from where r²SCAN+rVV10 left them after a search in PBEsol, and also from where the other hybrid did, and corrected for its size, with r²SCAN+rVV10's changes of energy in a larger supercell of 117 atoms at four k-points", "program": "Our DFT code, after the semilocal runs in VASP 6.6.1, with our own scripts for the search, the relaxations and the size correction", "known_error": "As it's run here, against 9 measured levels of interstitials (all in Si or Ge), this method was 0.23 eV off on average, or 20% of the gap (54% at worst), and mostly too high, where guessing mid-gap is 26% off. Any that it didn't find in the gap (2) count as at its edge. That missed our pass mark, since it lacked over a fifth of the levels. It gave no value for 1 more. As it's run here, against 31 measured levels of 4d and 5d metals on a site (21 in Si or Ge), this method was 0.17 eV off on average, or 13% of the gap (32% at worst), and mostly too high, where guessing mid-gap is 25% off. Any that it didn't find in the gap (6) count as at its edge. That passed our mark. It gave no value for 2 more. For impurities of all sorts it missed our pass mark in Ge, since it lacked over a fifth of the levels and it often mistook the change from one guest to another: 30 levels were 23% of the gap off on average, and mostly too high. The tests of the method as it's run here weren't blind: the calculation, and our rules for which values count, were refined after results on those cases had been seen, though nothing was fitted to them."}, "values": {"host_band_gap_eV": 0.41, "stable_charges": [3, 2, 1, 0, -1], "transition_levels": [{"charges": "+3/+2", "above_valence_band_eV": 0.02, "below_conduction_band_eV": 0.39}, {"charges": "+2/+1", "above_valence_band_eV": 0.29, "below_conduction_band_eV": 0.13}, {"charges": "+1/0", "above_valence_band_eV": 0.32, "below_conduction_band_eV": 0.09}, {"charges": "0/-1", "above_valence_band_eV": 0.39, "below_conduction_band_eV": 0.03}]}}}, "agreement": "The functionals r²SCAN+rVV10, HSE06 and DD-RSH-CAM agree that this defect can turn positive (a donor level) or negative (an acceptor level), but not on its charges: in r²SCAN+rVV10 and DD-RSH-CAM it is stable at a charge of +3, +2, +1, 0 and −1; in HSE06 at +3, +2, 0 and −1. A level counts here however deep it is, and needn't dope the crystal. Further charges may be stable in HSE06. Of the levels that can be compared, (+3/+2) differs most: r²SCAN+rVV10, HSE06 and DD-RSH-CAM put it 31%, 16% and 5% of the way up their gaps, and differ by 26% of the gap. These results aren't independent: the hybrids start from r²SCAN+rVV10's structures and spins, or from each other's, and try no other charge, and r²SCAN+rVV10 takes HSE06's band edges.", "formation_energy_from_the_elements_in_mid_gap": {"about": "The guest comes from its element at 0 K, and any atom that it replaces returns to its own, so no compound limits their chemical potentials. The Fermi level is in the middle of HSE06's gap, and each method has its own lowest charge there. The elements have r²SCAN's structures and magnetic orders in each method, but for weak moments and moves worth under 0.05 eV, and any change that r²SCAN found in a larger supercell is added in each. Unless it's noted otherwise, the r²SCAN and rev-vdW-DF2 values are VASP's, shifted by our DFT code's difference from it on single points in r²SCAN. The HSE06 value comes from the same code and supercells as its levels, with no dispersion forces. The rev-vdW-DF2 value comes from single points in VASP on r²SCAN's structures and spins, at each charge within 0.5 eV of the lowest in r²SCAN. HSE06's and rev-vdW-DF2's formation energies haven't been checked against measurements. The charge in mid-gap is +2 in r²SCAN+rVV10, +2 in HSE06, +1 in rev-vdW-DF2. HSE06's value rests on elemental Ta, and a hybrid is poorly suited to a metal with partly filled d bands.", "r²SCAN+rVV10": {"program": "VASP, shifted towards our DFT code", "charge": 2, "energy_eV": 1.35}, "HSE06": {"program": "our DFT code", "charge": 2, "energy_eV": 1.47, "by_charge_with_fermi_level_at_valence_band_top_eV": {"+3": 0.76, "+2": 0.86, "0": 1.78, "−1": 2.31}}, "rev-vdW-DF2": {"program": "VASP, shifted towards our DFT code", "charge": 1, "energy_eV": 1.22}, "agreement": {"on_the_sign": "they agree", "spread_eV": 0.25, "spread_as_percent_of_the_mean_size": 19}}, "explaining_quantities": {"about": "These are for the first supercell, and the charges that came out stable, except those whose energy is only an estimate. Each functional relaxes from the last one's structure, and stops once it's predicted to gain under 8 meV more (16 in r²SCAN, after its first step), so distances may be a few hundredths of an Å off its own minimum, or still the last one's. One k-point can split bonds that should be equal, by as much as 6% for a soft centre in a narrow gap, and so a splitting of that size doesn't show a real distortion. A guest's move off its site may be false too. Orbitals are Kohn–Sham ones at the supercell's one k-point, which misses the band edges, and count from that functional's own valence-band top with no correction for the cell's charge, so they aren't transition levels. The nearest atoms needn't all be bonded.", "host_band_edges_on_r²SCAN+rVV10's_structure_with_the_mean_potentials_aligned": {"r²SCAN+rVV10": {"valence_band_top_eV": 0.0, "conduction_band_bottom_eV": 0.29}, "HSE06": {"valence_band_top_eV": -0.22, "conduction_band_bottom_eV": 0.39}}, "host_static_permittivity_in_r²SCAN_principal_values": [36.9, 36.9, 52.2], "r²SCAN+rVV10": {"moments_and_shares": "within VASP's atomic spheres", "by_charge": {"+3": {"nearest_atoms_Å": {"Te": [2.64, 2.72, 2.78, 2.79, 2.95, 2.97, 3.29]}, "largest_move_of_a_host_atom_Å": 0.46, "the_cell's_moment_μB": 0, "highest_filled_orbital": {"eV": -0.31, "percent_on_the_guest": 2}, "lowest_empty_orbital": {"eV": 0.18, "percent_on_the_guest": 29}}, "+2": {"nearest_atoms_Å": {"Te": [2.63, 2.75, 2.77, 2.79, 2.95, 2.98, 3.26]}, "largest_move_of_a_host_atom_Å": 0.48, "the_cell's_moment_μB": 1, "moment_on_the_guest_μB": 0.38, "highest_filled_orbital": {"eV": 0.01, "percent_on_the_guest": 30}, "lowest_empty_orbital": {"eV": 0.33, "percent_on_the_guest": 22}}, "+1": {"nearest_atoms_Å": {"Te": [2.57, 2.75, 2.8, 2.86, 2.9, 2.97, 3.09]}, "largest_move_of_a_host_atom_Å": 0.51, "the_cell's_moment_μB": 0, "highest_filled_orbital": {"eV": -0.05, "percent_on_the_guest": 21}, "lowest_empty_orbital": {"eV": 0.44, "percent_on_the_guest": 9}}, "0": {"nearest_atoms_Å": {"Te": [2.62, 2.66, 2.78, 2.87, 2.98, 3.06, 3.08]}, "largest_move_of_a_host_atom_Å": 0.57, "the_cell's_moment_μB": 1, "moment_on_the_guest_μB": 0.29, "highest_filled_orbital": {"eV": 0.05, "percent_on_the_guest": 22}, "lowest_empty_orbital": {"eV": 0.29, "percent_on_the_guest": 19}}, "-1": {"nearest_atoms_Å": {"Te": [2.6, 2.65, 2.81, 2.85, 2.96, 3.03, 3.08]}, "largest_move_of_a_host_atom_Å": 0.63, "the_cell's_moment_μB": 0, "highest_filled_orbital": {"eV": 0.1, "percent_on_the_guest": 19}, "lowest_empty_orbital": {"eV": 0.49, "percent_on_the_guest": 3}}}}, "HSE06": {"moments_and_shares": "Hirshfeld's and Voronoi's, in our DFT code", "by_charge": {"+3": {"nearest_atoms_Å": {"Te": [2.63, 2.69, 2.78, 2.79, 2.91, 2.96]}, "largest_move_of_a_host_atom_Å": 0.47, "the_cell's_moment_μB": 0, "highest_filled_orbital": {"eV": -0.33, "percent_on_the_guest": 2}, "lowest_empty_orbital": {"eV": 0.48, "percent_on_the_guest": 24}}, "+2": {"nearest_atoms_Å": {"Te": [2.63, 2.72, 2.77, 2.8, 2.92, 2.99]}, "largest_move_of_a_host_atom_Å": 0.51, "the_cell's_moment_μB": 1, "moment_on_the_guest_μB": 0.57, "highest_filled_orbital": {"eV": 0.0, "percent_on_the_guest": 27}, "lowest_empty_orbital": {"eV": 0.73, "percent_on_the_guest": 18}}, "0": {"nearest_atoms_Å": {"Te": [2.64, 2.67, 2.74, 2.84, 2.94, 3.0, 3.13]}, "largest_move_of_a_host_atom_Å": 0.63, "the_cell's_moment_μB": 1, "moment_on_the_guest_μB": 0.45, "highest_filled_orbital": {"eV": 0.12, "percent_on_the_guest": 18}, "lowest_empty_orbital": {"eV": 0.66, "percent_on_the_guest": 13}}, "-1": {"nearest_atoms_Å": {"Te": [2.63, 2.65, 2.75, 2.76, 2.92, 3.03, 3.15]}, "largest_move_of_a_host_atom_Å": 0.77, "the_cell's_moment_μB": 0, "highest_filled_orbital": {"eV": 0.25, "percent_on_the_guest": 15}, "lowest_empty_orbital": {"eV": 0.95, "percent_on_the_guest": 11}}}}, "DD-RSH-CAM": {"moments_and_shares": "Hirshfeld's and Voronoi's, in our DFT code", "by_charge": {"+3": {"nearest_atoms_Å": {"Te": [2.64, 2.71, 2.77, 2.79, 2.92, 2.97, 3.29]}, "largest_move_of_a_host_atom_Å": 0.45, "the_cell's_moment_μB": 0, "highest_filled_orbital": {"eV": -0.32, "percent_on_the_guest": 2}, "lowest_empty_orbital": {"eV": 0.32, "percent_on_the_guest": 22}}, "+2": {"nearest_atoms_Å": {"Te": [2.64, 2.73, 2.76, 2.79, 2.93, 2.98, 3.26]}, "largest_move_of_a_host_atom_Å": 0.47, "the_cell's_moment_μB": 1, "moment_on_the_guest_μB": 0.51, "highest_filled_orbital": {"eV": 0.0, "percent_on_the_guest": 24}, "lowest_empty_orbital": {"eV": 0.5, "percent_on_the_guest": 16}}, "+1": {"nearest_atoms_Å": {"Te": [2.59, 2.74, 2.79, 2.85, 2.9, 2.94, 3.08]}, "largest_move_of_a_host_atom_Å": 0.51, "the_cell's_moment_μB": 0, "highest_filled_orbital": {"eV": 0.0, "percent_on_the_guest": 17}, "lowest_empty_orbital": {"eV": 0.63, "percent_on_the_guest": 8}}, "0": {"nearest_atoms_Å": {"Te": [2.64, 2.67, 2.76, 2.85, 2.96, 3.02, 3.1]}, "largest_move_of_a_host_atom_Å": 0.59, "the_cell's_moment_μB": 1, "moment_on_the_guest_μB": 0.41, "highest_filled_orbital": {"eV": 0.07, "percent_on_the_guest": 17}, "lowest_empty_orbital": {"eV": 0.46, "percent_on_the_guest": 14}}, "-1": {"nearest_atoms_Å": {"Te": [2.61, 2.65, 2.78, 2.83, 2.95, 3.04, 3.06]}, "largest_move_of_a_host_atom_Å": 0.65, "the_cell's_moment_μB": 0, "highest_filled_orbital": {"eV": 0.16, "percent_on_the_guest": 15}, "lowest_empty_orbital": {"eV": 0.7, "percent_on_the_guest": 3}}}}}, "structure": {"host": {"relaxed_in": "r²SCAN+rVV10", "relaxed_by": "our DFT code", "cell": {"a": 4.472, "c": 5.946}, "sites": [["Te", "3a", 0.2642, 0, "1/3"]], "starting_structure": "a measured one from the Crystallography Open Database"}, "defect_in_r²SCAN+rVV10": {"supercell_vectors_Å": [[-13.417, 0.0, 0.0], [-6.708, -11.619, 0.0], [-6.708, 3.873, 11.891]], "the_16_nearest_atoms_from_the_guest_by_charge_Å": {"+3": [["Te", -0.08, -0.25, -2.62], ["Te", 0.11, -2.72, 0.01], ["Te", -2.28, 1.56, -0.34], ["Te", 2.4, 1.35, -0.43], ["Te", 1.79, -1.35, 1.92], ["Te", -0.42, 2.37, 1.75], ["Te", -2.41, -1.44, 1.73], ["Te", -0.05, -0.39, 3.88], ["Te", -2.1, 3.72, -2.39], ["Te", 2.3, 3.6, -2.42], ["Te", -4.34, -0.39, -2.27], ["Te", -4.28, -2.46, -0.27], ["Te", -0.38, 2.56, -4.29], ["Te", 4.05, 2.37, 1.79], ["Te", 2.04, -1.58, -4.33], ["Te", 4.63, -0.47, -2.26]], "+2": [["Te", -0.1, -0.22, -2.62], ["Te", 0.16, -2.74, -0.03], ["Te", -2.24, 1.59, -0.35], ["Te", 2.42, 1.31, -0.45], ["Te", 1.81, -1.36, 1.89], ["Te", -0.37, 2.41, 1.71], ["Te", -2.38, -1.45, 1.7], ["Te", -0.02, -0.39, 3.86], ["Te", -4.31, -0.39, -2.29], ["Te", -2.07, 3.74, -2.42], ["Te", 2.34, 3.58, -2.41], ["Te", -4.25, -2.47, -0.3], ["Te", 2.02, -1.53, -4.29], ["Te", 4.07, 2.36, 1.75], ["Te", -0.33, 2.59, -4.31], ["Te", 4.67, -0.47, -2.29]], "+1": [["Te", -0.1, 0.21, 2.56], ["Te", -2.16, -1.66, 0.33], ["Te", 0.39, 2.77, 0.15], ["Te", 2.56, -1.18, 0.5], ["Te", -0.15, -2.37, -1.66], ["Te", 1.92, 1.41, -1.78], ["Te", -2.22, 1.46, -1.57], ["Te", 0.07, 0.33, -3.83], ["Te", -4.03, 2.45, 0.39], ["Te", -4.17, 0.37, 2.36], ["Te", 2.46, -3.45, 2.41], ["Te", -2.06, -3.8, 2.45], ["Te", -0.19, -2.55, 4.36], ["Te", 4.3, -2.27, -1.62], ["Te", 2.16, 1.56, 4.4], ["Te", -1.86, 4.33, 2.32]], "0": [["Te", 0.14, -0.2, -2.61], ["Te", -2.16, 1.46, -0.52], ["Te", 0.37, -2.76, -0.07], ["Te", 2.55, 1.27, -0.3], ["Te", 0.34, 2.37, 1.77], ["Te", 2.06, -1.35, 1.82], ["Te", -2.11, -1.46, 1.7], ["Te", 0.32, -0.36, 3.85], ["Te", -1.75, 3.72, -2.42], ["Te", -4.06, -2.54, -0.32], ["Te", -4.22, -0.46, -2.31], ["Te", 2.7, 3.42, -2.28], ["Te", 0.04, 2.62, -4.25], ["Te", -2.33, -1.52, -4.2], ["Te", 2.41, -1.49, -4.24], ["Te", -1.67, 3.36, 3.58]], "-1": [["Te", 0.11, -0.15, -2.59], ["Te", -2.13, 1.5, -0.5], ["Te", 0.47, -2.76, -0.12], ["Te", 2.58, 1.16, -0.34], ["Te", 0.4, 2.36, 1.74], ["Te", -2.04, -1.47, 1.69], ["Te", 2.12, -1.35, 1.79], ["Te", 0.37, -0.35, 3.84], ["Te", -3.99, -2.54, -0.33], ["Te", -4.17, -0.44, -2.31], ["Te", -1.72, 3.77, -2.44], ["Te", 2.77, 3.38, -2.27], ["Te", 0.08, 2.65, -4.26], ["Te", -2.27, -1.52, -4.22], ["Te", 2.46, -1.48, -4.21], ["Te", -1.58, 3.37, 3.57]]}}}, "notes": {"on all the methods": ["Charges from +3 to −1 were calculated, in a supercell of 54 atoms whose images lie 13.4 Å apart. There, at one mean-value k-point, away from Γ, VASP relaxed 75 defect structures with PBEsol, and then, with r²SCAN+rVV10, the best at each charge that the defect held. A relaxation stops, often at its first step in the second functional, once it is predicted to gain under 4 meV more in the first or 8 meV in the second (16 after its first step), and that gain is counted. One that runs out of steps may have up to 50 meV left. The size correction (after Kumagai and Oba) uses a static permittivity of 37 to 52 by axis. Across a direct gap of only 0.37 eV that permittivity may be too large, and so the correction too small. It may also be unconverged. Of the structures in PBEsol, 60 began from random places, at charges of +3, +2, +1, 0 and −1. Where PBEsol left other forms near the best there, the lowest few were relaxed in r²SCAN+rVV10 too. That stage, with its finds carried to nearby charges, lowered the first supercell's own state by 0.39 eV at +1. Since the first supercell's size can decide between close structures, two more of them, at a charge of −1, were relaxed in r²SCAN+rVV10 in a larger one too. No clearly lower state came of that.", "Only its likeliest places and some random ones were calculated, so a lower one may have been missed.", "A guest that takes a host atom's site, and leaves that atom between the others, can count as this defect too, but the search often misses such forms. The values aren't compared with those of the two as separate defects, which may cost less.", "Only the nearest neighbours are listed, so longer bonds may be left out.", "Every value leaves out spin–orbit coupling, which in r²SCAN+rVV10 narrows the host's gap by 0.18 eV (56%). It is strong in the 5d shell of Ta, so any level or spin that involves that shell is less sure.", "The host was relaxed with its symmetry kept. On a coarser k-mesh that both codes took, VASP's gap with the supercell's PAW files differs from our DFT code's in HSE06 by −0.056 eV (−9.1%), and in DD-RSH-CAM by −0.037 eV (−9.0%). The conduction-band bottom is set by our DFT code's gap, so depths below it from VASP's cells would change by as much against VASP's own.", "DD-RSH-CAM's share of exact exchange comes from the electronic permittivity in r²SCAN, and wasn't made self-consistent. Fitted to the screening in the random-phase approximation on r²SCAN's bands, its inverse range is 1.17 Å⁻¹.", "Spin–orbit coupling closes the host's gap in r²SCAN, or nearly does, and may invert its bands, so that gap's change may understate how far the edges move.", "The search can still miss a lower structure. In 91 settled defects of a random sample, twelve further random starting structures at each charge that they held lowered the least energy at some Fermi level by over 0.1 eV in 11, in r²SCAN's first supercell. The median of those falls was 0.4 eV (17% of the gap), and the largest 1.9 eV. Counting unstable charges too, 27 of 424 states fell by over 0.1 eV. This record's values include no such further random structures.", "At a charge of +1, the stage with random starts replaced the search's earlier state, for a gain of under 0.5 eV. That earlier state didn't go on to any larger supercell or hybrid, where it could be the lower. ", "To scale any error here, 0.1 eV is 16% of this crystal's gap in HSE06. The tests and other runs of ours that the methods' notes cite mostly used earlier builds of the programs."], "on r²SCAN+rVV10": ["Aligned by the mean electrostatic potential, HSE06's valence-band top lies 0.22 eV below r²SCAN+rVV10's, and its conduction-band bottom 0.10 eV above r²SCAN+rVV10's, whose gap is 0.29 eV with the supercell's settings. Unless it is said below, a deep level stays put while those edges move, so its depth changes by that edge's shift.", "With r²SCAN+rVV10, VASP also relaxed the states that are stable or nearly so in a larger supercell, of 117 atoms whose images lie 17.2 Å apart, and corrected them likewise. That changed their energies by −0.16 eV at +3, −0.15 eV at +2, +0.12 eV at +1, +0.08 eV at 0 and +0.12 eV at −1. In that cell they and the perfect crystal were last relaxed with four k-points in place of one, which by itself changed their energies by up to 0.04 eV. The results include those changes, while the structures and the relaxation that follows a capture are the first cell's. Any other charge takes the change of the nearest one that was repeated. Counting from the valence-band top, the first cell alone gave (+3/+1) at 0.15 eV; (+1/−1) at 0.47 eV. A still larger cell might move (+2/+1) by up to as much again, either way.", "At a charge of +3, it has 6 Te at 2.64 to 2.97 Å. At a charge of +2, with one unpaired electron and 46% of the atoms' spin on one Ta, it has 6 Te at 2.63 to 2.98 Å. At a charge of +1, it has 7 Te at 2.57 to 3.09 Å. At a charge of 0, with one unpaired electron and 37% of the atoms' spin on one Ta, it has 7 Te at 2.62 to 3.08 Å. At a charge of −1, it has 7 Te at 2.60 to 3.08 Å.", "From its element at 0 K, whatever else that would form, it costs 1.47 eV less.", "At a charge of +1 the defect can capture a hole from the valence-band top, which frees 0.40 eV. The atoms then move, by 5.8 amu^½ Å in mass-weighted distance, and give 0.11 eV to phonons, so the emission peaks at 0.29 eV. The two states' parabolas cross 0.20 eV up, which is the classical barrier to capture without light. Any error in HSE06's gap passes into these energies. The two charges' structures weren't found in matching places and orientations, and copies that are alike in the crystal can differ in energy in this supercell at its one k-point. So the final state was relaxed again from its copy nearest the initial structure, and ended 0.09 eV lower. The forces lead towards that copy, so the relaxation and distance above are to it. With the atoms held, the captured hole's level lies near its band as the supercell's own run has that, which needn't be at the edge from which these energies count. So it may be mixed with that band's states, which would weaken the forces, and the phonons' energy, the Huang–Rhys factor and any emission's width aren't settled. This isn't the light of a transition within Ta's own d or f shells, which wasn't calculated. In our tests of an earlier version of this method in GaN, emission peaks were 0.15 to 0.9 eV too low, or 4 to 26% of its gap.", "Where Ta has a partly filled d or f shell, its levels are less sure, since r²SCAN misplaces such a shell. That near the valence-band top, and at so high a charge, (+3/+2) may not lie in the gap at all, given the error of the correction for the cell's size.", "The level (+3/+2) lies inside r²SCAN's own valence band, and would leave the gap if it moved with that edge to HSE06's. The level (0/−1) lies so near the conduction-band bottom that the charge −1 may not be stable. The charges +2, +1 and 0 are stable by 0.10 eV at most, which is within this method's error, so they may not all be stable.", "The chemical potentials rest on energies at 0 K in r²SCAN+rVV10, by our DFT code, of the elements, the host and any competing phases, each relaxed within its symmetry and searched for lower magnetic states in small cells. Those phases were picked from lists of known and predicted crystals by earlier calculations and learned potentials' estimates, so one may have been missed. Unmeasured cells that seem to be only the host with a little of the guest weren't counted."], "on HSE06": ["Our DFT code then relaxed the perfect cell and seven of the defect's structures in HSE06, on the same lattice but without dispersion forces. The perfect cell's atoms moved by up to 0.03 Å, which gained 0.22 eV, and the defect's structures were given the same moves beforehand. The valence-band top and the gap of 0.61 eV are HSE06's by our DFT code for the crystal's own cell, whose atoms were relaxed likewise, but on a k-mesh and with its symmetry kept. That hardly changed the gap.", "At each structure's end our DFT code searched for a lower electronic state, with the net spin free. The atoms were held in that search, so it can miss a state that is lower only once they have moved. For the states that count it found none more than 0.03 eV lower.", "At a charge of −1 the defect was also relaxed from the structure and spin that it has in DD-RSH-CAM, which gave no clearly lower state that it holds tightly.", "With r²SCAN+rVV10, VASP also relaxed the states that are stable or nearly so in a larger supercell, of 117 atoms whose images lie 17.2 Å apart, and corrected them likewise. That changed their energies by −0.16 eV at +3, −0.15 eV at +2, +0.12 eV at +1, +0.08 eV at 0 and +0.12 eV at −1. In that cell they and the perfect crystal were last relaxed with four k-points in place of one, which by itself changed their energies by up to 0.04 eV. HSE06 wasn't run in that cell, and its energies at those charges are given the same changes. A still larger cell might move a level by up to as much again, either way. Any other charge takes the change of the nearest one that was repeated.", "As the Fermi level rises through the gap, the defect's charge goes from +3 to +2, then 0, then −1. (+3/+2) lies 0.10 eV above the valence-band top and 0.51 eV below the conduction-band bottom. (+2/0) lies 0.46 eV above the valence-band top and 0.15 eV below the conduction-band bottom. It takes more than one electron at once, but there the charge +1 lies 0.01 eV higher, so near that a negative U isn't shown. (0/−1) lies 0.53 eV above the valence-band top and 0.09 eV below the conduction-band bottom.", "Counting from the valence-band top, the study from r²SCAN+rVV10's energies, in the same gap, has (+3/+2) at 0.19 eV; (+2/+1) at 0.40 eV; (+1/0) at 0.44 eV; (0/−1) at 0.51 eV.", "At a charge of +3, it has 6 Te at 2.63 to 2.96 Å. At a charge of +2, with one unpaired electron and 54% of the atoms' spin on one Ta, it has 6 Te at 2.63 to 2.99 Å. At a charge of 0, with one unpaired electron and 38% of the atoms' spin on one Ta, it has 7 Te at 2.64 to 3.13 Å. At a charge of −1, it has 7 Te at 2.63 to 3.15 Å, and 2 Te atoms have moved 0.6 to 0.8 Å off their sites.", "The defect's own relaxation in HSE06 gained 0.05 eV at +3, 0.06 eV at +2, 0.11 eV at +1, 0.12 eV at 0 and 0.17 eV at −1.", "The following capture's numbers are only for information, and aren't settled, since one of its two states isn't counted as stable. At a charge of 0 the defect can capture a hole from the valence-band top, which frees 0.45 eV. Its luminescence isn't settled, since in one parabola the forces would account for under half of the relaxation within the cell (as where a bond forms or breaks, or more rarely where one k-point sets the two states' unlike orientations apart in energy), so these numbers are only for information. The atoms then move, by 15.7 amu^½ Å in mass-weighted distance, and give 0.29 eV to phonons, so the emission peaks at 0.16 eV. Of that relaxation, 0.02 eV is the correction for the cell's size. The motion and its forces are only those within the cell. By the forces that set off that motion, the phonons' mean energy is 5 meV, and so the Huang–Rhys factor is 59. That makes the band 0.09 eV wide at half its height in the cold, and 0.29 eV at 300 K. The two states' parabolas cross 0.02 eV up, which is the classical barrier to capture without light. Any error in HSE06's gap passes into these energies. The two charges' structures weren't found in matching places and orientations, and copies that are alike in the crystal can differ in energy in this supercell at its one k-point. So the final state was relaxed again from its copy nearest the initial structure, and ended 0.21 eV higher. The relaxation above is to the state as first found, and is unsure by at least that difference, which is 71% of it. This capture is at the level (+1/0), 0.45 eV above the valence-band top and 0.17 eV below the conduction-band bottom. That isn't among the levels above, since the state at a charge of +1 misses being stable by 0.01 eV where it comes nearest. In that state, it has 7 Te at 2.56 to 3.09 Å.", "Where Ta has a partly filled d or f shell, its levels are less sure, since its starting structures and spins come from semilocal functionals, and a hybrid too can misplace such a shell. That near the valence-band top, and at so high a charge, (+3/+2) may not lie in the gap at all, given the error of the correction for the cell's size.", "The level (0/−1) lies so near the conduction-band bottom that the charge −1 may not be stable."], "on DD-RSH-CAM": ["Our DFT code then relaxed the perfect cell and seven of the defect's structures in DD-RSH-CAM, on the same lattice but without dispersion forces. The perfect cell's atoms moved by up to 0.01 Å, which gained 0.02 eV, and the defect's structures were given the same moves beforehand. The valence-band top and the gap of 0.41 eV are DD-RSH-CAM's by our DFT code for the crystal's own cell, whose atoms were relaxed likewise, but on a k-mesh and with its symmetry kept. That hardly changed the gap. DD-RSH-CAM's share of exact exchange falls from 100% at short range to 3% at long range, which is the inverse of the crystal's electronic permittivity, and is half way between at 0.4 Å.", "At each structure's end our DFT code searched for a lower electronic state, with the net spin free. The atoms were held in that search, so it can miss a state that is lower only once they have moved. For the states that count it found none more than 0.03 eV lower.", "At a charge of −1 the defect was also relaxed from the structure and spin that it has in HSE06, which gave no clearly lower state that it holds tightly.", "With r²SCAN+rVV10, VASP also relaxed the states that are stable or nearly so in a larger supercell, of 117 atoms whose images lie 17.2 Å apart, and corrected them likewise. That changed their energies by −0.16 eV at +3, −0.15 eV at +2, +0.12 eV at +1, +0.08 eV at 0 and +0.12 eV at −1. In that cell they and the perfect crystal were last relaxed with four k-points in place of one, which by itself changed their energies by up to 0.04 eV. DD-RSH-CAM wasn't run in that cell, and its energies at those charges are given the same changes. A still larger cell might move a level by up to as much again, either way. Any other charge takes the change of the nearest one that was repeated.", "As the Fermi level rises through the gap, the defect's charge goes from +3 to +2, then +1, then 0, then −1. (+3/+2) lies 0.02 eV above the valence-band top and 0.39 eV below the conduction-band bottom. (+2/+1) lies 0.29 eV above the valence-band top and 0.13 eV below the conduction-band bottom. (+1/0) lies 0.32 eV above the valence-band top and 0.09 eV below the conduction-band bottom. (0/−1) lies 0.39 eV above the valence-band top and 0.03 eV below the conduction-band bottom.", "Counting from the valence-band top, the study from r²SCAN+rVV10's energies, in HSE06's gap of 0.6 eV, has (+3/+2) at 0.19 eV; (+2/+1) at 0.40 eV; (+1/0) at 0.44 eV; (0/−1) at 0.51 eV. That puts (+3/+2) 0.42 eV, (+2/+1) 0.21 eV, (+1/0) 0.17 eV and (0/−1) 0.11 eV below HSE06's conduction-band bottom.", "At a charge of +3, it has 6 Te at 2.64 to 2.97 Å. At a charge of +2, with one unpaired electron and 48% of the atoms' spin on one Ta, it has 6 Te at 2.64 to 2.98 Å. At a charge of +1, it has 7 Te at 2.59 to 3.08 Å. At a charge of 0, with one unpaired electron and 38% of the atoms' spin on one Ta, it has 7 Te at 2.64 to 3.10 Å. At a charge of −1, it has 7 Te at 2.61 to 3.06 Å.", "The defect's own relaxation in DD-RSH-CAM gained 0.02 eV at +3, 0.02 eV at +2, 0.04 eV at +1, 0.04 eV at 0 and 0.05 eV at −1.", "Where Ta has a partly filled d or f shell, its levels are less sure, since its starting structures and spins come from semilocal functionals, and a hybrid too can misplace such a shell. That near the valence-band top, and at so high a charge, (+3/+2) and (+2/+1) may not lie in the gap at all, given the error of the correction for the cell's size.", "The charges +1 and 0 are stable by 0.04 eV at most, which is within this method's error, so they may not all be stable. The level (0/−1) lies so near the conduction-band bottom that the charge −1 may not be stable."]}, "run_times": ["HSE06 single point, with a search for lower states, in our DFT code, 2 runs (54 to 55 atoms): 252 to 426 s each on 8 vCPUs (AMD EPYC, Intel Xeon).", "HSE06 relaxation, with a search for lower states, in our DFT code, 10 runs (54 to 55 atoms): 160 to 3,653 s each on 8 vCPUs (AMD EPYC, Intel Xeon).", "HSE06 band edges of the host in our DFT code (3 atoms): 9 s on 16 vCPUs (AMD EPYC).", "HSE06 relaxation of the host's own cell in our DFT code (3 atoms): 12 s on 8 vCPUs (AMD EPYC).", "HSE06 band edges of the host in our DFT code (3 atoms): 63 s on 8 vCPUs (Intel Xeon).", "DD-RSH-CAM single point, with a search for lower states, in our DFT code (54 atoms): 243 s on 8 vCPUs (AMD EPYC).", "DD-RSH-CAM relaxation, with a search for lower states, in our DFT code, 8 runs (54 to 55 atoms): 185 to 1,546 s each on 8 vCPUs (AMD EPYC, Intel Xeon).", "DD-RSH-CAM band edges of the host in our DFT code (3 atoms): 8 s on 16 vCPUs (AMD EPYC).", "DD-RSH-CAM relaxation of the host's own cell in our DFT code (3 atoms): 31 s on 8 vCPUs (Intel Xeon).", "DD-RSH-CAM band edges of the host in our DFT code (3 atoms): 37 s on 8 vCPUs (AMD EPYC).", "HSE06 single point of a reference in our DFT code (1 atoms): 13 s on 8 vCPUs (AMD EPYC).", "r²SCAN+rVV10 single point, with a search for lower states, in our DFT code, 6 runs (54 to 55 atoms): 76 to 320 s each on 8 vCPUs (AMD EPYC, Intel Xeon).", "r²SCAN+rVV10 single point of a reference in our DFT code (1 atoms): 6 s on 8 vCPUs (Intel Xeon)."]}